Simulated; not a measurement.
{"formula": "YCo2GaC", "space_group": "Cmcm", "property": "relaxed structure and formation energy", "method": {"name": "r²SCAN", "program": "dft", "known_error": "On magnetic metals in our tests, it missed measured formation enthalpies by 0.08 eV per atom and volumes by 2% on average. Its competing phases and elements may have used any of our builds. Put on one zero, their energies agreed within 0.13 meV per atom in nine of ten, but about one magnetic run in fifty ended in another state."}, "notes": ["A learned potential took the relaxation's first steps, and DFT finished it. No distortion of lower symmetry was looked for, except any that an order of spins or orbitals brings, so the crystal may be unstable against one.", "The hull is built from a list of measured and predicted phases of these elements, in the same method. Most of those were relaxed by a learned potential and then loosely by DFT, which in a few left the potential's cell as it was.", "In our tests the cohesive energies of 22 transition metals missed by 0.4 eV per atom on average, and a compound carries its elements' errors in proportion.", "The states at the Fermi level are averaged over about 0.1 eV.", "Our list of phases has no other structure of this formula, so none was compared.", "r²SCAN puts the magnetic metals Cr, Fe and Co too low in energy beside many of their compounds, so one that has been made can seem unstable, most of all where that element is among its competing phases. In our tests, the formation energies of CoSb, Co₂P, Zr₂Co, HfCo₂, FeGe, FeSi and Cr₃Si lay about 0.1 to 0.2 eV per atom above measured ones, but those of Pt's alloys with Cr or Fe (CrPt₃, FePt, FePt₃ and Fe₃Pt) lay about as far below."], "caution": "Some of these results are doubtful; see the notes after them.", "structure": {"cell": {"a": 3.804, "b": 10.524, "c": 6.824}, "sites": [["Y", "4c", 0, 0.4485, 0.25], ["Co", "8f", 0, 0.1602, 0.0617], ["Ga", "4c", 0, 0.7294, 0.25], ["C", "4a", 0, 0, 0]], "relaxed_in": "r²SCAN", "before_relaxation": {"source": "a calculated one from the Alexandria database", "space_group": "Cmcm", "cell": {"a": 3.811, "b": 10.592, "c": 6.907}, "sites": [["Y", "4c", 0, 0.4492, 0.25], ["Co", "8f", 0, 0.1603, 0.0596], ["Ga", "4c", 0, 0.7291, 0.25], ["C", "4a", 0, 0, 0]]}}, "values": {"formation_energy_eV_per_atom": -0.347, "energy_above_hull_meV_per_atom": 39, "cohesive_energy_eV_per_atom": 5.15, "band_gap_eV": 0.0, "states_at_fermi_level_per_eV_per_atom": 0.53, "unenhanced_sommerfeld_coefficient_mJ_per_K2_per_mol_of_atoms": 1.26, "density_g_per_cm3": 7.01, "volume_Å3_per_atom": 13.66, "magnetic_order": "antiferromagnetic", "kind_of_order_is_decided_in_this_method": true, "net_moment_μB_per_formula_unit": 0.0, "dimensions_of_bonding": 3, "is_polar": false, "nearest_neighbours_Å": {"Co–C": 1.74, "Co–Ga": 2.41, "Y–C": 2.61}, "neighbours": {"Y": "4 C at 2.61 Å, 3 Ga (1 at 2.96 and 2 at 2.99 Å), 10 Co (4 at 3.07, 4 at 3.20 and 2 at 3.30 Å) and 2 Y at 3.58 Å", "Co": "1 C at 1.74 Å, 3 Ga (2 at 2.41 and 1 at 2.42 Å), 3 Co (1 at 2.57 and 2 at 2.81 Å) and 5 Y (2 at 3.07, 2 at 3.20 and 1 at 3.30 Å)", "Ga": "6 Co (4 at 2.41 and 2 at 2.42 Å) and 3 Y (1 at 2.96 and 2 at 2.99 Å)", "C": "2 Co at 1.74 Å (180° apart) and 4 Y at 2.61 Å [CCo₂Y₄ octahedron, angles 87 to 93°]"}, "shortest_distances_of_other_pairs_Å": {"Ga–Ga": 3.8}, "lowest_mixture_of_other_formulas": [{"formula": "YCoC2", "space_group": "Cc", "share_of_atoms": 0.4, "formation_energy_eV_per_atom": -0.387, "structure_is_by_analogy": true}, {"formula": "YGa2", "space_group": "P6/mmm", "share_of_atoms": 0.3, "formation_energy_eV_per_atom": -0.773, "structure_is_from": "the Materials Project"}, {"formula": "Co", "share_of_atoms": 0.3}], "energy_above_that_mixture_meV_per_atom": 39}, "notes_on_the_results": {"notes": ["Through its 4 C, Y shares edges with 4 Y, and corners with 4 Y (Y–C–Y 180°). That count leaves out Co and Ga.", "The formation energy is relative to hcp Y (ferromagnetic in r²SCAN, unlike the real metal; the moments lower that metal by about 40 meV per Y atom), ferromagnetic fcc Co (lower in r²SCAN than its usual form), α-Ga and graphite.", "The relaxed crystal is itself among the listed phases, one from Alexandria.", "DFT often gives a metal weak moments that the real one lacks, so this one's may not be real."]}, "run_times": {"relaxation_and_ground_state": ["The learned potential PET-OMat, first guess at the structure, which DFT may not use (10 atoms): 11 s on 4 vCPUs (Intel Xeon).", "r²SCAN single point, 9 runs (10 atoms): from 8 s (300 k-points, light settings) to 34 s (240 k-points, spin-polarised, light settings) on 4 vCPUs (AMD EPYC), summing to 3.0 min.", "r²SCAN single point, 11 runs (spin-polarised): from 10 s (10 atoms, 240 k-points, light settings) to 30 s (20 atoms, 150 k-points, light settings) on 16 vCPUs (AMD EPYC), summing to 3.7 min.", "r²SCAN relaxation, 4 runs: from 10 s (10 atoms, 300 k-points, 6 steps) to 33 s (20 atoms, 144 k-points, spin-polarised, 8 steps) on 16 vCPUs (AMD EPYC), summing to 68 s.", "r²SCAN single point with band energies (20 atoms, 400 k-points, bands at 177 k-points, spin-polarised): 54 s on 16 vCPUs (AMD EPYC).", "Together these used 1.7 vCPU-hours."]}}